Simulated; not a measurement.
{"formula": "AgSeCl", "space_group": "C2/m", "property": "band gap", "method": {"name": "HSE06, without phonons or spin–orbit coupling", "program": "dft", "known_error": "In our tests HSE06 closed several narrow gaps, of up to 0.3 eV, and an optical one of 0.75 eV. A zero can also be false where the real crystal has a lower symmetry."}, "notes": ["The calculation keeps the crystal's symmetry, so it could miss a gap that needs orbitals or charges to order, or atoms to pair.", "The remaining notes are on the crystal's structure and ground state.", "r²SCAN+rVV10 puts Cu's and Ag's filled d levels too high, so such a compound's gap is typically 1 to 2 eV too narrow, and can close."], "values": {"band_gap_eV": 0.0}, "structure": {"cell": {"a": 6.433, "b": 11.356, "c": 4.275, "beta": 117.11}, "sites": [["Ag", "4g", 0, 0.1984, 0], ["Se", "4i", 0.1265, 0, 0.7852], ["Cl", "4h", 0, 0.3262, 0.5]], "relaxed_in": "r²SCAN+rVV10", "starting_structure": "a calculated one from the Alexandria database"}, "ground_state": {"method": "r²SCAN+rVV10", "program": "dft", "energy_above_hull_meV_per_atom": 65, "band_gap_eV": 0.0, "magnetic_order": "none"}, "notes_on_the_results": {"notes": ["The remaining notes are on the crystal's structure and ground state.", "The crystal's relaxation began in space group P-1 with 6 atoms in the primitive cell, and ended within 0.03 Å of the higher symmetry of space group C2/m."]}, "run_times": {"this_property": ["HSE06 single point with band energies (6 atoms, 120 k-points, bands at 5 k-points): 23 s on 16 vCPUs (Intel Xeon).", "HSE06 single point (6 atoms, 120 k-points): 15 s on 16 vCPUs (Intel Xeon).", "Together these used 10 vCPU-minutes."]}}